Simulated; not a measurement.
{"formula": "BaAgNiF6", "space_group": "C2", "property": "electronic permittivity and Born charges", "method": {"name": "HSE06 perturbation theory, with the ions held, on the structure from r²SCAN+U (U = 2.4 eV on Ni), in its magnetic order", "program": "dft", "known_error": "In our tests of HSE06 on 15 magnetic insulators, beside four in which it gave no value or didn't finish, the electronic permittivity was typically 6% from the measured one, and no crystal's mean error was much over 10%, except in two compounds of Eu, whose values were 20 and 51% too high, but no tested crystal had a moment on a 4d or 5d metal."}, "notes": ["The indices and the reflectance, at normal incidence, hold well below the gap and above the vibrations, and the polarisability is by Clausius and Mossotti's relation. A single permittivity is a mean over directions, and the single index and the reflectance follow from the mean electronic permittivity. The principal indices are listed lowest first, and the birefringence is their spread.", "Tensors have x along a and y in the plane of a and b, and a Born tensor is that of the atom at its site's listed position, with a row for each direction of the field. An element's sites are numbered in the structure's order.", "The structure's stability wasn't tested in HSE06.", "The remaining notes are on the crystal's structure and ground state.", "r²SCAN+U can choose the wrong magnetic order, or give one to a crystal that really has none."], "caution": "Some of these results are doubtful; see the notes after them.", "structure": {"cell": {"a": 5.734, "b": 9.434, "c": 5.534, "beta": 91.91}, "sites": [["Ag", "2a", 0, 0, 0], ["Ba", "2b", 0, 0.3292, 0.5], ["Ni", "2a", 0, 0.6629, 0], ["F", "4c", 0.1307, 0.8257, 0.2051], ["F", "4c", 0.1453, 0.5272, 0.2281], ["F", "4c", 0.1995, 0.1581, 0.1872]], "relaxed_in": "r²SCAN+U (U = 2.4 eV on Ni)", "starting_structure": "a calculated one from the Alexandria database"}, "values": {"electronic_permittivity": 2.41, "refractive_index": 1.55, "principal_refractive_indices": [1.471, 1.557, 1.621], "birefringence": 0.151, "reflectance_below_the_gap": 0.047, "electronic_polarisability_Å3_per_formula_unit": 11.4, "electronic_permittivity_tensor": [[2.35, 0, 0.12], [0, 2.63, 0], [0.12, 0, 2.24]], "born_charges_e": [{"site": "Ag", "mean": 2.17, "tensor": [[2.16, 0, 0.26], [0, 2.66, 0], [0.23, 0, 1.69]]}, {"site": "Ba", "mean": 2.7, "tensor": [[2.43, 0, 0.11], [0, 2.63, 0], [-0.01, 0, 3.03]]}, {"site": "Ni", "mean": 2.07, "tensor": [[2.18, 0, -0.12], [0, 2.37, 0], [0.07, 0, 1.67]]}, {"site": "F1", "mean": -1.15, "tensor": [[-1.0, 0.08, -0.4], [0.13, -1.39, 0.15], [-0.45, 0.15, -1.04]]}, {"site": "F2", "mean": -1.18, "tensor": [[-1.13, 0.03, 0.13], [0.02, -1.26, 0.44], [0.14, 0.46, -1.16]]}, {"site": "F3", "mean": -1.14, "tensor": [[-1.26, -0.25, 0.14], [-0.22, -1.18, -0.47], [0.16, -0.43, -0.99]]}]}, "ground_state": {"method": "r²SCAN+U", "program": "dft", "energy_above_hull_meV_per_atom": 63, "magnetic_order": "antiferromagnetic", "kind_of_order_is_decided_in_this_method": false}, "notes_on_the_results": {"notes": ["Where the gap without exact exchange is narrow or closed, as it is here, HSE06's electronic permittivity can be far off.", "The remaining notes are on the crystal's structure and ground state.", "The magnetic order is undecided, since the lowest states are too close to rank with confidence.", "The crystal has moments on Ag, which has no U, and in our tests on such compounds the gap in r²SCAN+U was typically a third of HSE06's."]}, "run_times": {"this_property": ["HSE06 single point (18 atoms, 36 k-points, spin-polarised): 90 s on 16 vCPUs (Intel Xeon).", "HSE06 DFPT permittivity and Born charges with their ground state (18 atoms, 36 k-points, further k-points of its own for the field's response, spin-polarised): 11 min on 32 vCPUs (Intel Xeon).", "Together these used 6.2 vCPU-hours."]}}